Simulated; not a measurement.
{"formula": "SrCoAs2O7", "space_group": "P2_1/c", "property": "Bader charges", "method": {"name": "r²SCAN+U (U = 2.3 eV on Co), with Bader's analysis of the density", "program": "our DFT code", "known_error": "In our tests on over 100 crystals, our DFT code's and VASP's mean charges of an element differed by 0.01 e in the median, and by about 0.3 e at most, in perchlorates, where our DFT code's match a calculation with all the electrons."}, "notes": ["Sites are numbered by element in the order of the structure's list, and are given only where an element's atoms differ by 0.05 e or more.", "A Bader charge is not an oxidation state: in a salt it's usually smaller, and in an alloy it also counts how the atoms share the space.", "Our own script averages the atoms' charges, and gives any maximum of the density on a bond between two like atoms of a non-metal or metalloid to those atoms.", "The remaining notes are on the crystal's structure and ground state.", "In our tests on oxides, the gap in r²SCAN with a U missed measured ones by 0.5 eV on average, and was about as often too wide as too narrow.", "r²SCAN+U can choose the wrong magnetic order, or give one to a crystal that really has none."], "caution": "The crystal's structure or ground state is in some doubt; see the notes after the results.", "values": {"mean_charges_e": {"Sr": 1.71, "Co": 1.43, "As": 2.82, "O": -1.26}, "charges_of_unlike_sites_e": {"O1": -1.24, "O2": -1.27, "O3": -1.28, "O4": -1.27, "O5": -1.21, "O6": -1.25, "O7": -1.27}, "mean_basin_volumes_Å3": {"Sr": 17.1, "Co": 10.8, "As": 7.5, "O": 15.5}}, "structure": {"cell": {"a": 5.54, "b": 8.386, "c": 14.119, "beta": 112.02}, "sites": [["Sr", "4e", 0.0101, 0.1708, 0.22], ["Co", "4e", 0.276, 0.6424, 0.6073], ["As", "4e", 0.3388, 0.1961, 0.0144], ["As", "4e", 0.4183, 0.0241, 0.6636], ["O", "4e", 0.0977, 0.1746, 0.9003], ["O", "4e", 0.1757, 0.0472, 0.7041], ["O", "4e", 0.2724, 0.0996, 0.1068], ["O", "4e", 0.3068, 0.6182, 0.7646], ["O", "4e", 0.3175, 0.1001, 0.5388], ["O", "4e", 0.3544, 0.6558, 0.4746], ["O", "4e", 0.501, 0.6651, 0.1539]], "relaxed_in": "r²SCAN+U (U = 2.3 eV on Co)", "starting_structure": "a measured one from the Crystallography Open Database"}, "ground_state": {"method": "r²SCAN+U", "program": "our DFT code", "energy_above_hull_meV_per_atom": 0, "magnetic_order": "antiferromagnetic", "kind_of_order_is_decided_in_this_method": false}, "notes_on_the_results": {"notes": ["The remaining notes are on the crystal's structure and ground state.", "The magnetic order is undecided, since the lowest states are too close to rank with confidence.", "The gap depends on the order: in r²SCAN+U and on the same k-points, another state, with a net moment of 1.5 μB per formula unit, has a gap that is 0.07 eV narrower."]}, "run_times": {"this_property": ["Our DFT code, r²SCAN+U single point with Bader charges (44 atoms, 60 k-points, spin-polarised): 3.6 min on 16 vCPUs (AMD EPYC)."]}}